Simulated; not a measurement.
{"formula": "Mn2SnS4", "space_group": "Cmmm", "property": "magnetic ordering temperature, exchange couplings and magnons", "method": {"name": "r²SCAN linear response, with a classical Monte Carlo", "program": "The DFT code and UppASD 6.0.2"}, "notes": ["These values belong to the calculated collinear order, which may well not be the real one, and another order would have others.", "The spins are turned slightly, with all the electrons free to relax, and the energy is mapped on E = −Σ J e·e over pairs of unit vectors, so a positive J favours parallel spins.", "The magnons are from linear spin-wave theory without anisotropy.", "The Curie–Weiss temperature is much rougher than an ordering temperature, and can have the wrong sign where couplings compete.", "A coupling's neighbours are the number of such pairs that an atom of its first site has, on average.", "With the same couplings, quantum spins S would have mean-field and Curie–Weiss temperatures (S + 1)/S times as large as these classical ones.", "The values leave out spin–orbit coupling.", "The remaining notes are on the crystal's structure and ground state.", "r²SCAN can choose the wrong magnetic order, or give one to a crystal that really has none."], "caution": "The crystal's structure or ground state is in some doubt; see the notes after the results.", "structure": {"cell": {"a": 7.362, "b": 10.432, "c": 3.666}, "sites": [["Mn", "4e", 0.25, 0.25, 0], ["Sn", "2c", 0.5, 0, 0.5], ["S", "4g", 0.2564, 0, 0], ["S", "4j", 0, 0.2559, 0.5]], "relaxed_in": "r²SCAN", "starting_structure": "a calculated one from the Materials Project"}, "values": {"neel_temperature_K": 173, "mean_field_temperature_K": 239, "curie_weiss_temperature_K": -336, "model_keeps_the_order": true, "magnon_bandwidth_meV": 29, "fastest_magnon_speed_km_per_s": 13, "mean_spins_with_what_they_induce_μB": {"Mn": 4.85}, "chief_couplings": [{"pair": "Mn–Mn", "distance_Å": 3.67, "neighbours": 2, "spins": "parallel", "J_meV": -1.9}, {"pair": "Mn–Mn", "distance_Å": 3.68, "neighbours": 2, "spins": "opposed", "J_meV": -2.0}, {"pair": "Mn–Mn", "distance_Å": 5.2, "neighbours": 4, "spins": "opposed", "J_meV": -11.2}, {"pair": "Mn–Mn", "distance_Å": 5.22, "neighbours": 2, "spins": "opposed", "J_meV": -10.5}, {"pair": "Mn–Mn", "distance_Å": 6.38, "neighbours": 2, "spins": "parallel", "J_meV": -1.2}, {"pair": "Mn–Mn", "distance_Å": 6.38, "neighbours": 4, "spins": "opposed", "J_meV": -0.7}, {"pair": "Mn–Mn", "distance_Å": 6.38, "neighbours": 2, "spins": "parallel", "J_meV": 0.0}, {"pair": "Mn–Mn", "distance_Å": 7.36, "neighbours": 4, "spins": "parallel", "J_meV": -1.0}, {"pair": "Mn–Mn", "distance_Å": 7.36, "neighbours": 2, "spins": "parallel", "J_meV": -0.4}, {"pair": "Mn–Mn", "distance_Å": 7.36, "neighbours": 4, "spins": "parallel", "J_meV": 0.0}]}, "measured": ["The measured magnetic order is antiferromagnetic, with weak ferromagnetism below 53 K, by magnetic measurements (Dash et al., Dalton Transactions, 2020).", "The measured Néel temperature is 152 K, by magnetic measurements (Dash et al., Dalton Transactions, 2020).", "A real order can be non-collinear, or repeat over a longer distance than any of the few arrangements that are calculated."], "ground_state": {"method": "r²SCAN", "program": "dft", "energy_above_hull_meV_per_atom": 19, "magnetic_order": "antiferromagnetic"}, "notes_on_the_results": {"notes": ["In this calculation it is an insulator.", "All of one atom's couplings add up to: Mn +61.9 meV. In such a sum each counts as positive where it favours this order. The model fades them out between 7 and 14 Å, and each sum is of the faded ones, though the chief couplings are given whole. In the model, parallel spins lie 74 meV per spin above this order, with the structure held.", "In the model this order is stable against every small turn, so no spiral, canting or other order lies lower.", "The response is on a k-mesh of 250 points, with a smearing of 0.05 eV.", "For Cr, Mn, Fe and Ni, r²SCAN's couplings are usually too strong (judging by Alaei et al., arXiv:2504.15764). Classical spins order too low, which partly hides that in the temperature.", "The remaining notes are on the crystal's structure and ground state.", "Without a U, the gap in r²SCAN of a compound with moments on an open d shell can be several times too narrow."]}, "run_times": {"this_property": ["r²SCAN single point (7 atoms, 120 k-points, spin-polarised, light settings): 13 s on 4 vCPUs (AMD EPYC).", "r²SCAN single point with exchange couplings (7 atoms, 250 k-points, spin-polarised): 2.6 min on 16 vCPUs (Intel Xeon).", "UppASD, classical Heisenberg Monte Carlo temperature scan with the model's ground state and spin waves (2 spins and 160 couplings per cell, supercells of some thousands of spins): 2.6 min on 2 vCPUs (AMD EPYC).", "Together these used 47 vCPU-minutes."]}}